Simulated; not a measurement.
{"formula": "Sc3Ag4Zn4", "space_group": "Immm", "property": "relaxed structure and formation energy", "method": {"name": "r²SCAN", "program": "dft", "known_error": "On alloys and other crystals with few anions or none in our tests, it missed measured formation enthalpies by 0.05 eV per atom and volumes by 1.5% on average. Its competing phases and elements may have used any of our builds. Put on one zero, their energies agreed within 0.13 meV per atom in nine of ten, but about one magnetic run in fifty ended in another state."}, "notes": ["A learned potential took the relaxation's first steps, and DFT finished it. No distortion of lower symmetry was looked for, except any that an order of spins or orbitals brings, so the crystal may be unstable against one.", "The hull is built from a list of measured and predicted phases of these elements, in the same method. Most of those were relaxed by a learned potential and then loosely by DFT, which in a few left the potential's cell as it was.", "In our tests the cohesive energies of 22 transition metals missed by 0.4 eV per atom on average, and a compound carries its elements' errors in proportion.", "The states at the Fermi level are averaged over about 0.1 eV.", "A label such as Sc1 counts that element's sites, in the structure's order.", "The formation energy is relative to hcp Sc (ferromagnetic in r²SCAN, unlike the real metal; the moments lower that metal by about 40 meV per Sc atom), fcc Ag and hcp Zn.", "Our list of phases has no other structure of this formula, so none was compared."], "values": {"formation_energy_eV_per_atom": -0.241, "energy_above_hull_meV_per_atom": 74, "cohesive_energy_eV_per_atom": 2.92, "band_gap_eV": 0.0, "states_at_fermi_level_per_eV_per_atom": 0.57, "unenhanced_sommerfeld_coefficient_mJ_per_K2_per_mol_of_atoms": 1.34, "density_g_per_cm3": 7.04, "volume_Å3_per_atom": 17.75, "magnetic_order": "none", "dimensions_of_bonding": 3, "is_polar": false, "nearest_neighbours_Å": {"Zn–Zn": 2.49, "Ag–Zn": 2.58, "Sc–Ag": 2.98, "Sc–Zn": 3.01}, "neighbours": {"Sc1": "4 Ag at 2.98 Å, 8 Zn at 3.01 Å and 2 Sc at 3.12 Å", "Sc2": "6 Zn (2 at 3.02 and 4 at 3.03 Å), 6 Ag (4 at 3.03 and 2 at 3.07 Å) and 2 Sc at 3.12 Å", "Ag1": "4 Zn (2 at 2.63 and 2 at 2.78 Å), 6 Ag (4 at 2.90 and 2 at 3.12 Å) and 2 Sc at 3.07 Å [anticuboctahedron]", "Ag2": "3 Zn (1 at 2.58 and 2 at 2.60 Å), 6 Sc (2 at 2.98 and 4 at 3.03 Å) and 2 Ag at 3.12 Å", "Zn1": "3 Zn (1 at 2.49 and 2 at 3.12 Å), 2 Ag at 2.60 Å and 6 Sc (4 at 3.01 and 2 at 3.02 Å)", "Zn2": "5 Ag (1 at 2.58, 2 at 2.63 and 2 at 2.78 Å), 4 Sc at 3.03 Å and 2 Zn at 3.12 Å"}, "lowest_mixture_of_other_formulas": [{"formula": "Sc2Ag4Zn3", "space_group": "Fmmm", "share_of_atoms": 0.545, "formation_energy_eV_per_atom": -0.276, "structure_is_by_analogy": true}, {"formula": "ScZn2", "space_group": "P6/mmm", "share_of_atoms": 0.273, "formation_energy_eV_per_atom": -0.407, "structure_is_by_analogy": true}, {"formula": "ScAg2", "space_group": "I4/mmm", "share_of_atoms": 0.182, "formation_energy_eV_per_atom": -0.292, "structure_is_from": "the Materials Project"}], "energy_above_that_mixture_meV_per_atom": 74}, "structure": {"cell": {"a": 3.117, "b": 4.507, "c": 27.8}, "sites": [["Sc", "2a", 0, 0, 0], ["Sc", "4j", 0.5, 0, 0.362], ["Ag", "4i", 0, 0, 0.2669], ["Ag", "4j", 0.5, 0, 0.0914], ["Zn", "4i", 0, 0, 0.4553], ["Zn", "4j", 0.5, 0, 0.1842]], "relaxed_in": "r²SCAN", "before_relaxation": {"source": "a calculated one from the Alexandria database", "space_group": "Immm", "cell": {"a": 3.125, "b": 4.568, "c": 28.06}, "sites": [["Sc", "2a", 0, 0, 0], ["Sc", "4j", 0.5, 0, 0.3627], ["Ag", "4i", 0, 0, 0.2677], ["Ag", "4j", 0.5, 0, 0.0912], ["Zn", "4i", 0, 0, 0.4555], ["Zn", "4j", 0.5, 0, 0.1841]]}}, "notes_on_the_results": {"notes": ["No lower state came from starting with parallel or opposed spins."]}, "run_times": {"relaxation_and_ground_state": ["The learned potential PET-MAD, first guess at the structure, which DFT may not use (11 atoms): 15 s on 4 vCPUs (AMD EPYC).", "r²SCAN single point, 10 runs (11 atoms): from 22 s (192 k-points, light settings) to 51 s (480 k-points) on 4 vCPUs (Intel Xeon), summing to 6.0 min.", "r²SCAN single point, 4 runs (22 atoms, spin-polarised, light settings): from 17 s (96 k-points) to 48 s (150 k-points) on 16 vCPUs (AMD EPYC), summing to 2.0 min.", "r²SCAN relaxation, 2 runs (11 atoms, 4 steps): 12 s (480 k-points) and 16 s (192 k-points) on 16 vCPUs.", "r²SCAN single point with band energies (11 atoms, 240 k-points, bands at 206 k-points): 14 s on 16 vCPUs (AMD EPYC).", "Together these used 68 vCPU-minutes."]}}